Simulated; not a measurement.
{"formula": "Nb4MoSe10", "space_group": "R3m", "property": "Bader charges", "method": {"name": "r²SCAN+rVV10, with Bader's analysis of the density", "program": "our DFT code", "known_error": "In our tests on over 100 crystals, our DFT code's and VASP's mean charges of an element differed by 0.01 e in the median, and by about 0.3 e at most, in perchlorates, where our DFT code's match a calculation with all the electrons."}, "notes": ["Sites are numbered by element in the order of the structure's list, and are given only where an element's atoms differ by 0.05 e or more.", "A Bader charge is not an oxidation state: in a salt it's usually smaller, and in an alloy it also counts how the atoms share the space.", "Our own script averages the atoms' charges, and gives any maximum of the density on a bond between two like atoms of a non-metal or metalloid to those atoms.", "Electrons between the atoms, as in an electride, count as an atom's unless the density has a maximum there.", "The remaining notes are on the crystal's structure and ground state.", "r²SCAN+rVV10 can give a metal moments that are too large, or that the real one lacks, and can choose the wrong order."], "caution": "The crystal's structure or ground state is in some doubt; see the notes after the results.", "values": {"mean_charges_e": {"Nb": 1.52, "Mo": 1.1, "Se": -0.72}, "charges_of_unlike_sites_e": {"Se1": -0.76, "Se2": -0.76, "Se3": -0.54, "Se4": -0.54, "Se5": -0.76, "Se6": -0.76, "Se7": -0.77, "Se8": -0.76, "Se9": -0.76, "Se10": -0.77}, "mean_basin_volumes_Å3": {"Nb": 13.8, "Mo": 14.5, "Se": 26.1}}, "structure": {"cell": {"a": 3.44, "c": 96.853}, "sites": [["Nb", "3a", 0, 0, 0], ["Nb", "3a", 0, 0, 0.201], ["Nb", "3a", 0, 0, 0.4003], ["Nb", "3a", 0, 0, 0.8006], ["Mo", "3a", 0, 0, 0.6006], ["Se", "3a", 0, 0, 0.0497], ["Se", "3a", 0, 0, 0.0844], ["Se", "3a", 0, 0, 0.2506], ["Se", "3a", 0, 0, 0.2839], ["Se", "3a", 0, 0, 0.45], ["Se", "3a", 0, 0, 0.4847], ["Se", "3a", 0, 0, 0.6494], ["Se", "3a", 0, 0, 0.684], ["Se", "3a", 0, 0, 0.8503], ["Se", "3a", 0, 0, 0.885]], "relaxed_in": "r²SCAN+rVV10", "starting_structure": "a calculated one, made by putting other elements into a structure from the Materials Project or the Crystallography Open Database and relaxing it with the learned potential PET-OMat"}, "ground_state": {"method": "r²SCAN+rVV10", "program": "our DFT code", "energy_above_hull_meV_per_atom": 11, "magnetic_order": "ferromagnetic", "kind_of_order_is_decided_in_this_method": false}, "notes_on_the_results": {"notes": ["The remaining notes are on the crystal's structure and ground state.", "The crystal's relaxation moved far from the starting structure.", "The magnetic order is undecided, since the lowest states are too close to rank with confidence."]}, "run_times": {"this_property": ["Our DFT code, r²SCAN+rVV10 single point with Bader charges (15 atoms, 392 k-points, spin-polarised): 1.8 min on 16 vCPUs (AMD EPYC)."]}}